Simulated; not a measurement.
{"formula": "CoRhSi", "space_group": "Cmcm", "property": "band gap", "method": {"name": "HSE06, without phonons or spin–orbit coupling", "program": "dft", "known_error": "In our tests HSE06 closed several narrow gaps, of up to 0.3 eV, and an optical one of 0.75 eV. A zero can also be false where the real crystal has a lower symmetry."}, "notes": ["The remaining notes are on the crystal's structure and ground state.", "r²SCAN puts the magnetic metals Cr, Fe and Co too low in energy beside many of their compounds, so one that has been made can seem unstable, most of all where that element is among its competing phases.", "r²SCAN can give a metal moments that are too large, or that the real one lacks, and can choose the wrong order."], "caution": "The crystal's structure or ground state is in some doubt; see the notes after the results.", "values": {"band_gap_eV": 0.0}, "structure": {"cell": {"a": 3.736, "b": 8.215, "c": 4.745}, "sites": [["Co", "4a", 0, 0, 0], ["Rh", "4c", 0, 0.297, 0.25], ["Si", "4c", 0, 0.6064, 0.25]], "relaxed_in": "r²SCAN", "starting_structure": "a calculated one from the Alexandria database"}, "ground_state": {"method": "r²SCAN", "program": "dft", "energy_above_hull_meV_per_atom": 35, "band_gap_eV": 0.0, "magnetic_order": "antiferromagnetic"}, "notes_on_the_results": {"notes": ["The remaining notes are on the crystal's structure and ground state.", "The crystal's relaxation moved far from the starting structure.", "The crystal's relaxation began in space group Pnma with 12 atoms in the primitive cell, and ended within 0.03 Å of the higher symmetry of space group Cmcm."]}, "run_times": {"this_property": ["HSE06 single point with band energies (24 atoms, 54 k-points, bands at 15 k-points, spin-polarised): 2.1 min on 32 vCPUs (Intel Xeon).", "HSE06 single point (24 atoms, 54 k-points, spin-polarised): 62 s on 16 vCPUs (AMD EPYC).", "Together these used 85 vCPU-minutes."]}}